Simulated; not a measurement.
{"formula": "SrLa2Pd9", "space_group": "R-3m", "property": "electric field gradients and quadrupole couplings", "method": {"name": "r²SCAN", "program": "our DFT code", "known_error": "In our tests on 74 crystals, 83 quadrupole couplings of various elements lay typically 10% from the measured ones, and within 25% four times in five, though small ones can be far off."}, "notes": ["The gradients are for atoms at rest. Vzz is the tensor's principal value of largest size. A coupling is the size of eQVzz/h, for the isotope's tabulated quadrupole moment Q (Stone, IAEA, INDC(NDS)-0833, 2021). A site's number counts its element's sites in the structure's order."], "caution": "Some of these results are doubtful; see the notes after them.", "values": {"sites": {"Sr": {"Vzz_1e21_V_per_m2": 8.5, "asymmetry": 0.0, "isotope": "87Sr", "quadrupole_coupling_size_MHz": 62.7, "highest_NQR_line_MHz": 10.4}, "La": {"Vzz_1e21_V_per_m2": 2.99, "asymmetry": 0.0, "Vzz_axis": "along c", "isotope": "139La", "quadrupole_coupling_size_MHz": 14.9, "highest_NQR_line_MHz": 3.19}, "Pd1": {"Vzz_1e21_V_per_m2": -14.0, "asymmetry": 0.0, "isotope": "105Pd", "quadrupole_coupling_size_MHz": 223, "highest_NQR_line_MHz": 66.8}, "Pd2": {"Vzz_1e21_V_per_m2": -4.87, "asymmetry": 0.0, "isotope": "105Pd", "quadrupole_coupling_size_MHz": 77.8, "highest_NQR_line_MHz": 23.3}, "Pd3": {"Vzz_1e21_V_per_m2": -11.7, "asymmetry": 0.75, "isotope": "105Pd", "quadrupole_coupling_size_MHz": 188, "highest_NQR_line_MHz": 51.7}}}, "structure": {"cell": {"a": 5.444, "c": 27.042}, "sites": [["Sr", "3a", 0, 0, 0], ["La", "6c", 0, 0, 0.1369], ["Pd", "3b", 0, 0, 0.5], ["Pd", "6c", 0, 0, 0.3329], ["Pd", "18h", 0.1654, 0.8346, 0.249]], "relaxed_in": "r²SCAN", "starting_structure": "a calculated one from the Alexandria database"}, "ground_state": {"method": "r²SCAN", "program": "our DFT code", "energy_above_hull_meV_per_atom": 32, "magnetic_order": "none"}, "notes_on_the_results": {"notes": ["The gradient at Pd1, Pd2 and Pd3 is what is left of large parts that cancel. In our repeats of gradients over 0.3 × 10²¹ V/m² that passed our other checks, our DFT code's and VASP's sizes differed by over a quarter at 3 of 36 sites of Pd and 12 of 55 of Pt.", "At Sr, Pd1, Pd2 and Pd3, a coarser mesh of k-points may change the gradient by up to a quarter, or by 0.04 × 10²¹ V/m² where it is small."]}, "run_times": {"this_property": ["Our DFT code, r²SCAN single point with electric field gradients (12 atoms, 864 k-points): 26 s on 16 vCPUs (Intel Xeon).", "Our DFT code, r²SCAN single point with electric field gradients (12 atoms, 500 k-points): 43 s on 4 vCPUs (Intel Xeon).", "Together these used 9.8 vCPU-minutes."]}}